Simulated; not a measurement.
{"formula": "Sc5Ni2Sn", "space_group": "I4/mcm", "property": "electric field gradients and quadrupole couplings", "method": {"name": "r²SCAN", "program": "our DFT code", "known_error": "In our tests on 74 crystals, none a known magnet or with a U, 83 quadrupole couplings lay typically 10% from the measured ones, but small ones can be far off, and in four salts with nearly degenerate d orbitals Fe's Mössbauer splittings were mostly 1.6 to 3 times too large."}, "notes": ["The gradients are for atoms at rest. Vzz is the tensor's principal value of largest size. A coupling is the size of eQVzz/h, for the isotope's tabulated quadrupole moment Q (Stone, IAEA, INDC(NDS)-0833, 2021). A site's number counts its element's sites in the structure's order.", "Spin–orbit coupling is left out, which can move the gradients at and beside Sn. In our tests it moved some heavy elements' by next to nothing, and Bi's in Bi₂Se₃ by over half.", "The gradient at Ni is less sure than the known error says. In our repeats of gradients over 0.3 × 10²¹ V/m² that passed our other checks, our DFT code's and VASP's sizes differed by over a quarter at 17 of 48 sites of Ni and 12 of 44 of Ir, against 4% of all others.", "The gradients are those of the magnetic state, whose order, uneven filling of the orbitals or slight distortion can give a site a gradient or an asymmetry that the structure's symmetry forbids. Where it makes a site's atoms differ, the largest is given. An NQR line leaves out the hyperfine field of that order, which would split it."], "caution": "Some of these results are doubtful; see the notes after them.", "values": {"sites": {"Sc1": {"Vzz_1e21_V_per_m2": 1.94, "asymmetry": 0.0, "Vzz_axis": "along c (towards a neighbouring Sn)", "isotope": "45Sc", "quadrupole_coupling_size_MHz": 10.3, "highest_NQR_line_MHz": 2.21}, "Sc2": {"Vzz_1e21_V_per_m2": -0.68, "asymmetry": 0.97, "Vzz_axis": "at 36° to its shortest bond (to Ni)", "isotope": "45Sc", "quadrupole_coupling_size_MHz": 3.64, "highest_NQR_line_MHz": 0.701}, "Ni": {"Vzz_1e21_V_per_m2": -3.87, "asymmetry": 0.18, "isotope": "61Ni", "quadrupole_coupling_size_MHz": 15.1, "highest_NQR_line_MHz": 7.61}, "Sn": {"Vzz_1e21_V_per_m2": -3.7, "asymmetry": 0.0}}}, "structure": {"cell": {"a": 7.191, "c": 12.427}, "sites": [["Sc", "4c", 0, 0, 0], ["Sc", "16l", 0.159, 0.659, 0.1342], ["Ni", "8h", 0.3713, 0.8713, 0], ["Sn", "4a", 0, 0, 0.25]], "relaxed_in": "r²SCAN", "starting_structure": "a calculated one from the Alexandria database"}, "ground_state": {"method": "r²SCAN", "program": "our DFT code", "energy_above_hull_meV_per_atom": 31, "magnetic_order": "ferromagnetic", "kind_of_order_is_decided_in_this_method": false}, "notes_on_the_results": {"notes": ["At Ni and Sn, a coarser mesh of k-points may change the gradient by up to a quarter, or by 0.04 × 10²¹ V/m² where it is small.", "Where the asymmetry is near 1, Vzz's sign and axis say little.", "The remaining notes are on the crystal's structure and ground state.", "The magnetic order is undecided, since the lowest states are too close to rank with confidence. DFT often gives a metal weak moments that the real one lacks, so this one's may not be real."]}, "run_times": {"this_property": ["Our DFT code, r²SCAN single point with electric field gradients, 2 runs (16 atoms, spin-polarised): 62 s (288 k-points) and 78 s (600 k-points) on 16 vCPUs (AMD EPYC)."]}}